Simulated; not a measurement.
{"formula": "SrCuGaF6", "space_group": "C2", "property": "band gap", "method": {"name": "HSE06, without phonons or spin–orbit coupling, but for the values that name the coupling", "program": "dft", "known_error": "In our tests on 80 compounds of Cu or Ag, HSE06 missed the measured gap by 0.35 eV on average, and was usually too narrow."}, "notes": ["Coordinates of k are in the reciprocal axes of the conventional cell."], "values": {"band_gap_eV": 2.98, "gap_type": "indirect", "valence_top_at": "zone-boundary point k = (0, 1, 0)", "conduction_bottom_at": "Γ", "least_direct_gap_eV": 3.07, "least_direct_gap_at": "Γ", "band_gap_with_spin_orbit_eV": 2.96}, "structure": {"cell": {"a": 5.4, "b": 9.529, "c": 5.029, "beta": 92.37}, "sites": [["Sr", "2a", 0, 0, 0], ["Cu", "2b", 0, 0.3343, 0.5], ["Ga", "2b", 0, 0.673, 0.5], ["F", "4c", 0.1687, 0.5364, 0.3066], ["F", "4c", 0.1676, 0.8202, 0.3128], ["F", "4c", 0.24, 0.1802, 0.2406]], "relaxed_in": "r²SCAN", "starting_structure": "a calculated one from the Alexandria database"}, "ground_state": {"method": "r²SCAN", "program": "dft", "energy_above_hull_meV_per_atom": 119, "band_gap_eV": 1.23, "magnetic_order": "none"}, "notes_on_the_results": {"notes": ["The gap with spin–orbit coupling is HSE06's, less the 0.02 eV that the coupling takes from the gap in r²SCAN on this structure."]}, "run_times": {"this_property": ["HSE06 single point with band energies (9 atoms, 135 k-points, bands at 5 k-points): 28 s on 16 vCPUs (AMD EPYC).", "r²SCAN+SOC single point with band energies (9 atoms, 80 k-points, with a search for the band edges over many further k-points): 13 s on 16 vCPUs (AMD EPYC).", "Together these used 11 vCPU-minutes.", "Of these, the runs added for a study of the band edges with spin–orbit coupling (methods run: r²SCAN+SOC) used 3.5 vCPU-minutes.", "A calculation may also rest on runs that weren't added for it."]}}